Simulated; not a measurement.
{"formula": "Hg5Te4Se", "space_group": "R3m", "property": "surface energy and work function", "of": {"face": "(1 1 -2 0)", "termination": "Hg5Te4Se, with Hg5Te4Se at 2.28 Å beneath it as cut"}, "method": {"name": "r²SCAN+rVV10 on a slab", "program": "dft", "known_error": "In our r²SCAN tests, work functions were 0.2 eV too low on average and up to 0.7 (37 faces of 16 crystals), and five elements' mean surface energies within 21% of measurement; compounds' are untested."}, "notes": ["The surface stress is rough: in our test on one face of a metal, it went from 0.8 to 1.9 N/m with the mesh and the thickness.", "The cut breaks 5.4 Hg–Te (2.81 to 2.82 Å) and 1.4 Hg–Se (2.73 Å) bonds per nm², for the two new faces together.", "The slab is bare and stoichiometric. A learned potential (PET-OMat) chose its cut and starting positions, from which r²SCAN+rVV10 relaxed it. A reconstruction may have been missed, and no other thickness was tried.", "The values leave out spin–orbit coupling."], "caution": "Some of these results are doubtful; see the notes after them.", "structure": {"cell": {"a": 4.564, "c": 55.823}, "sites": [["Hg", "3a", 0, 0, 0], ["Hg", "3a", 0, 0, 0.1968], ["Hg", "3a", 0, 0, 0.3942], ["Hg", "3a", 0, 0, 0.5983], ["Hg", "3a", 0, 0, 0.7953], ["Te", "3a", 0, 0, 0.1464], ["Te", "3a", 0, 0, 0.5478], ["Te", "3a", 0, 0, 0.7449], ["Te", "3a", 0, 0, 0.9492], ["Se", "3a", 0, 0, 0.3464]], "relaxed_in": "r²SCAN+rVV10", "starting_structure": "a calculated one from the Alexandria database", "slab": {"atoms": 50, "thickness_A": 11.4, "surface_cell": {"a": 7.9, "b": 18.79, "gamma": 81.9}}}, "values": {"surface_energy_J_per_m2": 0.25, "work_function_eV": null, "tensile_surface_stress_averaged_over_directions_N_per_m": 0.3, "outer_atoms_move_out_from_slab_middle_A": {"Hg": {"least": -0.82, "greatest": -0.51}, "Te": 0.3, "Se": -0.09}}, "ground_state": {"method": "r²SCAN+rVV10", "program": "dft", "energy_above_hull_meV_per_atom": 14, "magnetic_order": "none"}, "notes_on_the_results": {"notes": ["The crystal has next to no gap, but the slab has one of 0.58 eV, and its Fermi level is taken at the middle of that. So its levels are unreliable, and aren't given as values.", "The atoms of so soft a crystal can stay where the learned potential left them, with forces under the limit, so the outer atoms' moves are unsure.", "The remaining notes are on the crystal's structure and ground state.", "The ground state's bands, in r²SCAN+rVV10, touch or overlap only slightly, and that functional can close a real gap."]}, "run_times": {"this_property": ["The learned potential PET-OMat, first guess at the structure, which DFT may not use (10 atoms): 12 s on 4 vCPUs (AMD EPYC).", "The learned potential PET-OMat, screening and relaxations of candidate slabs, 3 runs (at most 112 atoms): from 29 s (1 face) to 4.0 min (14 faces) on 16 vCPUs, summing to 6.8 min.", "r²SCAN+rVV10 relaxation in a fixed cell (50 atoms, 10 k-points, cell with vacuum, 4 steps): 7 s on one H100 GPU.", "r²SCAN+rVV10 relaxation in a fixed cell, 3 runs (cell with vacuum): from 18 s (10 atoms, 64 k-points, 6 steps) to 16 min (60 atoms, 8 k-points, 21 steps) on 16 vCPUs (AMD EPYC), summing to 21 min.", "r²SCAN+rVV10 single point, 5 runs: from 33 s (10 atoms, 576 k-points) to 4.9 min (60 atoms, 18 k-points, cell with vacuum) on 16 vCPUs (AMD EPYC), summing to 16 min.", "r²SCAN+rVV10 single point, 2 runs (10 atoms): 47 s (144 k-points, cell with vacuum) and 21 min (609 k-points) on 4 vCPUs (AMD EPYC).", "r²SCAN+rVV10 single point with band energies (50 atoms, 21 k-points, bands at 11 k-points, cell with vacuum): 10 s on one H100 GPU.", "r²SCAN+rVV10 single point with band energies, 2 runs (60 atoms, 18 k-points, bands at 10 k-points, cell with vacuum): 5.4 to 6.1 min each on 16 vCPUs (AMD EPYC).", "Together these used 16 vCPU-hours and 17 s of an H100.", "These runs were for 4 cuts of its faces together."]}}